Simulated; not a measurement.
{"formula": "YSc5N6", "space_group": "C2/m", "property": "relaxed structure and formation energy", "method": {"name": "r²SCAN", "program": "dft", "known_error": "On compounds other than oxides and halides in our tests, it missed measured formation enthalpies by 0.06 eV per atom and volumes by 1.6% on average. Its competing phases and elements may have used one too. Put on one zero, their energies agreed within 0.13 meV per atom in nine of ten, but about one magnetic run in fifty ended in another state."}, "notes": ["A learned potential took the relaxation's first steps, and DFT finished it. No distortion of lower symmetry was looked for, except any that an order of spins or orbitals brings, so the crystal may be unstable against one.", "The hull is built from a list of measured and predicted phases of these elements, in the same method. Most of those were relaxed by a learned potential and then loosely by DFT, which in a few left the potential's cell as it was.", "In our tests the cohesive energies of 22 transition metals missed by 0.4 eV per atom on average, and a compound carries its elements' errors in proportion.", "A label such as Sc1 counts that element's sites, in the structure's order.", "The formation energy is relative to hcp Y (ferromagnetic in r²SCAN, unlike the real metal; the moments lower that metal by about 40 meV per Y atom), hcp Sc (ferromagnetic in r²SCAN, unlike the real metal; the moments lower that metal by about 40 meV per Sc atom) and N₂ molecules.", "Our list of phases has no other structure of this formula, so none was compared."], "caution": "Some of these results are doubtful; see the notes after them.", "values": {"formation_energy_eV_per_atom": -2.104, "energy_above_hull_meV_per_atom": 39, "cohesive_energy_eV_per_atom": 6.52, "band_gap_eV": 0.38, "gap_is_direct": false, "least_direct_gap_eV": 1.16, "density_g_per_cm3": 4.61, "volume_Å3_per_atom": 11.94, "magnetic_order": "none", "dimensions_of_bonding": 3, "is_polar": false, "nearest_neighbours_Å": {"Sc–N": 2.21, "Y–N": 2.35}, "neighbours": {"Y": "6 N at 2.35 Å and 12 Sc (6 at 3.23 and 6 at 3.24 Å) [YN₆ octahedron]", "Sc1": "6 N (2 at 2.22 and 4 at 2.29 Å), 10 Sc (2 at 3.21, 4 at 3.23 and 4 at 3.24 Å) and 2 Y at 3.23 Å [ScN₆ octahedron, angles 87 to 93°]", "Sc2": "6 N at 2.28 Å, 9 Sc (2 at 3.22, 5 at 3.23 and 2 at 3.24 Å) and 3 Y (2 at 3.23 and 1 at 3.24 Å) [ScN₆ octahedron]", "Sc3": "6 N (2 at 2.21, 2 at 2.29 and 2 at 2.31 Å), 10 Sc at 3.21 to 3.28 Å and 2 Y at 3.24 Å [ScN₆ octahedron]", "N1": "5 Sc (1 at 2.22, 2 at 2.28 and 2 at 2.31 Å) and 1 Y at 2.35 Å", "N2": "5 Sc (1 at 2.21, 2 at 2.28 and 2 at 2.29 Å) and 1 Y at 2.35 Å"}, "lowest_mixture_of_other_formulas": [{"formula": "ScN", "space_group": "Fm-3m", "share_of_atoms": 0.833, "formation_energy_eV_per_atom": -2.18, "structure_is_from": "the Materials Project"}, {"formula": "YN", "space_group": "Fm-3m", "share_of_atoms": 0.167, "formation_energy_eV_per_atom": -1.959, "structure_is_from": "the Materials Project"}], "energy_above_that_mixture_meV_per_atom": 39}, "structure": {"cell": {"a": 5.6, "b": 9.701, "c": 5.595, "beta": 109.46}, "sites": [["Y", "2a", 0, 0, 0], ["Sc", "2d", 0, 0.5, 0.5], ["Sc", "4g", 0, 0.3337, 0], ["Sc", "4h", 0, 0.1689, 0.5], ["N", "4i", 0.2582, 0, 0.7446], ["N", "8j", 0.2434, 0.3284, 0.7453]], "relaxed_in": "r²SCAN", "before_relaxation": {"source": "a calculated one from the Alexandria database", "space_group": "C2/m", "cell": {"a": 5.625, "b": 9.745, "c": 5.62, "beta": 109.46}, "sites": [["Y", "2a", 0, 0, 0], ["Sc", "2d", 0, 0.5, 0.5], ["Sc", "4g", 0, 0.3336, 0], ["Sc", "4h", 0, 0.1688, 0.5], ["N", "4i", 0.2583, 0, 0.7445], ["N", "8j", 0.2433, 0.3283, 0.745]]}}, "notes_on_the_results": {"notes": ["With a gap as narrow as this crystal's, r²SCAN can put the wrong valley lowest, as it does in Ge.", "Through its 6 N, Y shares edges with 12 Sc, and corners with 6 Sc. Through their 6 N, Sc1 and Sc3 each share edges with 2 Y and 10 Sc, and corners with 2 Y and 4 Sc (Sc–N–Sc 177°). Through its 6 N, Sc2 shares edges with 3 Y and 9 Sc, and corners with 6 Sc (Sc–N–Sc 177°).", "No moments survive from a start with parallel spins.", "The band gap is indirect, from Γ to the zone-boundary point k = (0, 1, 0). The least direct gap lies at the zone-boundary point k = (0.5, 0.5, −0.5). Here k is in the reciprocal axes of the conventional cell.", "In r²SCAN, a gap as narrow as this crystal's is often half the real one, or less."]}, "run_times": {"relaxation_and_ground_state": ["The learned potential PET-MAD, first guess at the structure, which DFT may not use (12 atoms): 10 s on 4 vCPUs (Intel Xeon).", "r²SCAN single point, 3 runs (12 atoms): from 12 s (4×4×4 k-mesh, spin-polarised) to 16 s (288 k-points) on 4 vCPUs (Intel Xeon 6975P-C), summing to 40 s.", "r²SCAN relaxation (12 atoms, 135 k-points, 5 steps): 45 s on 4 vCPUs (AMD EPYC 7R43).", "r²SCAN single point with band energies, 2 runs (12 atoms, 180 k-points): 21 s (bands at 272 k-points) and 42 s (bands at 18 k-points) on 4 vCPUs (AMD EPYC).", "Together these used 11 vCPU-minutes."]}}